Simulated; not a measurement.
{"material": "amorphous SiO₂/largely crystalline HfO₂ with an oxide layer of 75% Ba and 25% Gd", "family": "dipole layers between amorphous silica and largely crystalline hafnia", "design": {"dopant": "Gd", "codopant": "Ba", "share": 75}, "added_cations_1e14_per_cm2": {"Ba": 5.44, "Gd": 1.81}, "method": "Learned potentials made this structure. NEP89 quenched the two films, and PET-MAD relaxed them, and then, with every mass set to 25 u, melted the middle of the stack at 5000 K, held it at 3200 K for 4.5 ps, cooled it to 1400 K in 9 ps and then to 100 K, and relaxed it. r²SCAN in VASP at 420 eV (PAW, Γ point, dipole correction) then relaxed it for up to 12 steps, towards 0.12 eV/Å. Atoms tagged 0 stayed where the potentials put them, and those tagged 2 moved as one body. A threshold shift is the vacuum step of a blank, which is the same stack with a layer of HfO₂, less this stack's. The learned potential is poor for open 4f shells, so it melted Y in place of Gd, and only the DFT relaxation tells the two apart. There Gd is trivalent, with its 4f electrons held in the core, so their levels are left out of the gap. Our DFT code has no PAW file of Eu, Gd or Yb with 4f in the core, so VASP calculated these cells. The undoped ones are our DFT code's.", "check_against_measurements": "This method missed its check: for six elements, differences between mean shifts were 0.32 V off, where 0.25 was allowed and predicting no change gives 0.44. That supports a large change's direction, and not its size. The other quantities are unchecked. No measured shift was compared for Ba. Measured with Gd alone, in other stacks: about −0.35 V from a cap of unknown dose, though +0.11 V without the gate's silicon overlayer (Caraveo-Frescas et al., Applied Physics Letters, 2012).", "limits": "There is no silicon channel, gate metal or fixed charge, and the layer was put at the interface by hand. The potentials have no explicit long-range electrostatics. PET-MAD's energies favour large dipoles more than r²SCAN's do, so it probably exaggerates differences between layers. The slab's free faces can set its gap. The melt's height is fixed by an assumed volume for each oxide, which the added thickness mostly repeats.", "note": "This is one small glass. Its step scatters from glass to glass by 0.6 to 1.2 V, depending on the layer, so only the mean of many is a prediction. A state's shares are of its weight inside VASP's PAW spheres, and another division would give other shares.", "zero_of_the_shifts": "The blank only adds HfO₂ to HfO₂, which should shift nothing, yet its vacuum step lies 0.26 ± 0.05 V from that of the stack with no layer, for an unknown cause. So the zero of these shifts is unsure by about that much, and those from the blank were mostly more negative than the measured ones.", "threshold_shift_of_all_cells_V": {"mean": -1.005, "standard_error": 0.079, "cells": 126, "mean_from_the_stack_with_no_layer": -0.74}, "r2SCAN": {"vacuum_step_hafnia_less_silica_eV": 0.184, "slab_gap_eV": 3.837, "highest_filled_state_shares": {"Si": 0.0, "O": 0.95, "Hf": 0.05, "Ba": 0.0, "Gd": 0.0}, "lowest_empty_state_shares": {"Si": 0.34, "O": 0.53, "Hf": 0.04, "Ba": 0.07, "Gd": 0.02}, "threshold_shift_V": -1.967, "largest_force_left_eV_per_angstrom": 0.079, "dopants": {"Ba": {"effective_coordination_number": 4.87, "oxygen_bond_angstrom": 2.649, "share_of_its_oxygens_on_Si": 0.42, "share_of_its_oxygens_on_Hf": 0.54}, "Gd": {"effective_coordination_number": 5.66, "oxygen_bond_angstrom": 2.287, "share_of_its_oxygens_on_Si": 0.2, "share_of_its_oxygens_on_Hf": 0.7}}, "Si_O_Si_bridges": 45, "oxygens_on_one_Si": 6, "O_O_bonds": 0}, "structure_from_the_learned_potentials": {"cell_angstrom": [10.5, 10.5, 30.0], "elements": "Si Si Si O O Si O Si O O O O O Si O Si O Si O O O Si O O Si O O O O O Si Si Si O Si Si O Si O O O O Si O Si O O O O O Si Si O O O Si Si O O O Si O O Si O O O O O O O O O O Hf O Hf Hf Hf O O Hf O O O O O O Hf Hf O Hf Hf O O Hf Hf O O Hf Hf Hf O O O Hf O Hf O Hf Hf O O O O O Hf O O Hf O O O O O O O O O O Hf O O O O O Hf O O Hf O O O Hf Ba Gd O O O O Ba O O O Ba Ba Gd O Ba Ba O", "tags": "01111111100001010101110111110010001100111110011111000000000100001001011121112222112112211221212212122121211122121112112211112121121122212122222111111111111111111", "positions_angstrom": [[6.223, 4.49, 6.763], [5.86, 4.246, 9.786], [8.226, 2.663, 10.761], [1.94, 2.595, 10.837], [6.758, 8.855, 13.155], [1.784, 5.966, 10.447], [1.002, 4.992, 9.455], [10.321, 8.585, 13.74], [10.334, 7.041, 14.115], [4.187, 0.811, 6.113], [7.568, 8.087, 6.214], [6.368, 3.982, 8.291], [7.666, 4.291, 6.015], [5.436, 7.888, 12.909], [9.73, 7.758, 7.695], [4.486, 1.418, 12.245], [4.166, 2.169, 8.307], [7.197, 2.194, 13.602], [9.373, 4.705, 7.95], [8.379, 2.148, 12.332], [3.297, 0.509, 12.953], [2.816, 9.446, 12.714], [4.89, 8.663, 6.568], [1.356, 9.255, 13.386], [7.84, 8.985, 11.946], [6.317, 5.721, 10.15], [7.816, 7.677, 10.969], [7.182, 10.196, 11.058], [3.679, 10.112, 8.406], [10.27, 10.38, 7.423], [7.48, 0.124, 9.517], [9.988, 9.17, 8.437], [6.169, 7.696, 7.023], [6.127, 0.39, 8.588], [6.434, 7.297, 10.185], [3.105, 3.603, 11.118], [9.416, 6.224, 5.666], [9.2, 7.764, 6.161], [9.533, 3.545, 10.338], [2.539, 5.092, 11.591], [3.982, 8.545, 13.335], [0.908, 7.226, 11.064], [1.834, 8.28, 10.157], [8.571, 9.499, 9.114], [10.389, 3.931, 8.962], [5.289, 7.777, 11.26], [8.31, 1.502, 9.644], [6.742, 3.282, 10.748], [2.743, 7.027, 9.588], [7.744, 1.515, 14.971], [9.216, 4.729, 6.319], [3.746, 9.859, 6.786], [6.428, 7.874, 8.647], [5.076, 3.48, 6.158], [2.205, 9.547, 6.246], [0.645, 10.102, 6.09], [0.906, 2.618, 6.42], [0.977, 9.071, 9.057], [0.717, 1.18, 5.618], [4.293, 4.027, 10.072], [3.995, 2.358, 6.687], [5.842, 6.102, 6.725], [2.51, 2.918, 6.294], [4.596, 0.791, 9.069], [4.577, 0.977, 10.679], [0.59, 2.769, 8.04], [10.373, 3.712, 5.744], [2.609, 9.319, 11.111], [10.183, 8.895, 5.395], [5.676, 6.676, 13.884], [5.867, 1.347, 13.067], [3.962, 2.962, 12.406], [9.793, 4.74, 22.783], [7.862, 10.286, 17.256], [8.181, 4.838, 18.797], [2.972, 8.986, 19.3], [1.044, 0.605, 23.076], [6.293, 8.514, 24.173], [2.789, 3.267, 24.175], [6.293, 9.988, 22.784], [2.743, 3.76, 18.679], [9.837, 2.281, 20.443], [6.292, 2.015, 22.59], [1.003, 0.858, 20.939], [4.559, 5.732, 16.817], [4.541, 1.97, 24.548], [1.042, 1.976, 24.548], [4.514, 0.844, 20.918], [6.428, 2.324, 20.453], [9.792, 3.269, 24.176], [2.794, 9.99, 22.79], [9.742, 7.475, 20.469], [6.289, 3.266, 24.175], [8.093, 6.049, 20.87], [1.043, 7.224, 24.549], [9.796, 8.518, 24.177], [4.532, 10.244, 19.057], [2.793, 2.018, 22.59], [6.326, 5.841, 18.934], [4.542, 0.604, 23.075], [4.54, 5.852, 23.069], [8.148, 10.108, 19.251], [6.296, 7.264, 22.586], [4.466, 6.488, 20.905], [8.038, 1.971, 24.547], [1.081, 10.104, 19.306], [4.734, 3.004, 16.642], [2.926, 2.36, 20.445], [8.043, 7.221, 24.542], [1.042, 5.857, 23.073], [6.354, 7.179, 20.442], [1.038, 4.418, 24.602], [8.112, 3.41, 20.543], [1.128, 3.366, 20.729], [2.147, 6.421, 18.698], [4.541, 4.412, 24.596], [1.044, 4.808, 19.292], [1.034, 6.013, 20.98], [9.798, 2.02, 22.592], [2.793, 8.516, 24.175], [0.982, 8.567, 20.734], [6.367, 0.845, 19.086], [9.895, 6.153, 18.933], [8.121, 0.869, 20.945], [8.041, 4.413, 24.598], [4.713, 3.39, 20.248], [9.795, 9.99, 22.789], [5.816, 8.665, 19.168], [8.233, 5.478, 16.9], [6.292, 4.737, 22.783], [2.627, 7.332, 20.403], [9.959, 3.607, 18.733], [4.544, 7.219, 24.542], [2.791, 7.267, 22.588], [9.803, 7.27, 22.589], [2.746, 1.021, 18.981], [8.041, 5.852, 23.071], [9.826, 8.867, 18.9], [2.789, 4.74, 22.787], [8.042, 0.602, 23.075], [4.545, 9.66, 24.6], [8.041, 9.662, 24.601], [1.045, 9.666, 24.605], [4.776, 4.351, 18.157], [0.507, 1.46, 12.639], [9.712, 0.632, 16.277], [9.877, 9.437, 15.022], [6.702, 3.312, 18.374], [6.896, 3.731, 13.879], [0.29, 2.146, 15.086], [2.561, 1.644, 16.506], [9.367, 9.177, 12.479], [1.032, 10.172, 17.253], [9.783, 0.91, 18.936], [6.282, 7.504, 16.637], [9.162, 4.655, 14.81], [6.362, 1.494, 16.904], [7.98, 8.552, 20.579], [0.457, 7.634, 16.852], [4.568, 4.629, 14.514], [4.703, 0.083, 17.112]]}, "structure_after_r2SCAN": {"cell_angstrom": [10.5, 10.5, 30.0], "elements": "Si Si Si O O Si O Si O O O O O Si O Si O Si O O O Si O O Si O O O O O Si Si Si O Si Si O Si O O O O Si O Si O O O O O Si Si O O O Si Si O O O Si O O Si O O O O O O O O O O Hf O Hf Hf Hf O O Hf O O O O O O Hf Hf O Hf Hf O O Hf Hf O O Hf Hf Hf O O O Hf O Hf O Hf Hf O O O O O Hf O O Hf O O O O O O O O O O Hf O O O O O Hf O O Hf O O O Hf Ba Gd O O O O Ba O O O Ba Ba Gd O Ba Ba O", "tags": "01111111100001010101110111110010001100111110011111000000000100001001011121112222112112211221212212122121211122121112112211112121121122212122222111111111111111111", "positions_angstrom": [[6.223, 4.49, 6.763], [5.855, 4.271, 9.782], [8.218, 2.67, 10.695], [1.932, 2.618, 10.717], [6.798, 8.958, 13.112], [1.777, 5.981, 10.415], [0.99, 5.022, 9.413], [10.317, 8.707, 13.634], [10.292, 7.169, 14.018], [4.187, 0.811, 6.113], [7.568, 8.087, 6.214], [6.368, 3.982, 8.291], [7.666, 4.291, 6.015], [5.493, 7.966, 12.866], [9.73, 7.758, 7.695], [4.481, 1.451, 12.221], [4.166, 2.169, 8.307], [7.174, 2.304, 13.476], [9.373, 4.705, 7.95], [8.366, 2.16, 12.248], [3.307, 0.54, 12.933], [2.851, 9.478, 12.689], [4.89, 8.663, 6.568], [1.387, 9.286, 13.328], [7.869, 9.06, 11.892], [6.342, 5.731, 10.168], [7.826, 7.716, 10.96], [7.193, 10.265, 11.016], [3.679, 10.112, 8.406], [10.27, 10.38, 7.423], [7.494, 0.154, 9.478], [9.988, 9.17, 8.437], [6.169, 7.696, 7.023], [6.127, 0.39, 8.588], [6.45, 7.311, 10.184], [3.086, 3.616, 11.058], [9.416, 6.224, 5.666], [9.2, 7.764, 6.161], [9.527, 3.566, 10.319], [2.512, 5.096, 11.562], [4.026, 8.582, 13.316], [0.918, 7.243, 11.041], [1.86, 8.294, 10.147], [8.571, 9.499, 9.114], [10.389, 3.931, 8.962], [5.304, 7.851, 11.22], [8.326, 1.537, 9.548], [6.722, 3.258, 10.692], [2.753, 7.035, 9.563], [7.783, 1.723, 14.846], [9.216, 4.729, 6.319], [3.746, 9.859, 6.786], [6.428, 7.874, 8.647], [5.076, 3.48, 6.158], [2.205, 9.547, 6.246], [0.645, 10.102, 6.09], [0.906, 2.618, 6.42], [0.977, 9.071, 9.057], [0.717, 1.18, 5.618], [4.281, 4.085, 10.035], [3.995, 2.358, 6.687], [5.842, 6.102, 6.725], [2.51, 2.918, 6.294], [4.596, 0.791, 9.069], [4.569, 0.986, 10.665], [0.59, 2.769, 8.04], [10.373, 3.712, 5.744], [2.659, 9.326, 11.082], [10.183, 8.895, 5.395], [5.812, 6.737, 13.782], [5.864, 1.384, 13.024], [3.927, 2.982, 12.347], [9.757, 4.994, 22.477], [7.792, 10.409, 17.033], [8.146, 5.06, 18.574], [2.946, 9.213, 19.061], [1.008, 0.859, 22.77], [6.257, 8.767, 23.867], [2.753, 3.521, 23.869], [6.257, 10.241, 22.478], [2.709, 3.986, 18.408], [9.804, 2.501, 20.154], [6.256, 2.269, 22.284], [0.941, 1.091, 20.648], [4.502, 5.969, 16.592], [4.505, 2.224, 24.242], [1.006, 2.229, 24.242], [4.472, 1.097, 20.635], [6.399, 2.564, 20.178], [9.756, 3.523, 23.869], [2.758, 10.244, 22.483], [9.71, 7.7, 20.184], [6.253, 3.52, 23.869], [8.061, 6.281, 20.568], [1.007, 7.477, 24.243], [9.76, 8.772, 23.871], [4.488, 10.48, 18.816], [2.757, 2.271, 22.284], [6.292, 6.068, 18.67], [4.506, 0.857, 22.769], [4.504, 6.106, 22.762], [8.094, 10.312, 19.011], [6.26, 7.518, 22.28], [4.428, 6.708, 20.607], [8.002, 2.224, 24.24], [1.064, 10.315, 19.061], [4.689, 3.256, 16.419], [2.892, 2.61, 20.166], [8.007, 7.474, 24.236], [1.006, 6.111, 22.766], [6.31, 7.406, 20.167], [1.002, 4.671, 24.296], [8.091, 3.64, 20.272], [1.087, 3.592, 20.436], [2.117, 6.632, 18.426], [4.505, 4.666, 24.29], [1.001, 5.023, 19.021], [1.002, 6.244, 20.684], [9.762, 2.274, 22.286], [2.757, 8.77, 23.869], [0.951, 8.779, 20.442], [6.327, 1.059, 18.845], [9.861, 6.367, 18.655], [8.092, 1.11, 20.656], [8.005, 4.667, 24.292], [4.678, 3.625, 19.973], [9.759, 10.244, 22.482], [5.762, 8.902, 18.94], [8.151, 5.655, 16.665], [6.256, 4.991, 22.477], [2.596, 7.55, 20.124], [9.92, 3.821, 18.456], [4.508, 7.472, 24.236], [2.755, 7.521, 22.282], [9.767, 7.523, 22.283], [2.705, 1.247, 18.731], [8.005, 6.106, 22.765], [9.794, 9.099, 18.647], [2.753, 4.994, 22.48], [8.006, 0.856, 22.769], [4.509, 9.914, 24.294], [8.005, 9.916, 24.295], [1.009, 9.92, 24.299], [4.741, 4.593, 17.924], [0.486, 1.502, 12.582], [9.688, 0.833, 16.158], [9.848, 9.631, 14.843], [6.655, 3.54, 18.157], [6.809, 3.836, 13.638], [0.292, 2.343, 14.873], [2.548, 1.86, 16.275], [9.418, 9.276, 12.327], [1.055, 10.359, 17.019], [9.728, 1.128, 18.635], [6.315, 7.716, 16.443], [9.053, 4.836, 14.584], [6.323, 1.719, 16.681], [7.944, 8.76, 20.301], [0.519, 7.828, 16.658], [4.473, 4.811, 14.351], [4.642, 0.32, 16.882]]}, "run_times": ["melt and quench of 2 cells with the learned potential PET-MAD, 64 runs (161 atoms): 1,948 to 7,378 s each on 4 vCPUs (AMD EPYC, Intel Xeon).", "r²SCAN relaxation in VASP, 126 runs (161 atoms): 1,208 to 7,001 s each on 16 vCPUs (AMD EPYC, Intel Xeon).", "HSE06 single point in VASP, 4 runs (161 atoms): 1,937 to 2,268 s each on 16 vCPUs (AMD EPYC)."]}